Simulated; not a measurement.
{"formula": "Ni14GeSb", "space_group": "P4/mmm", "property": "orbital make-up of the electronic states", "method": {"name": "r²SCAN, with Löwdin's projections of the states", "program": "our DFT code", "known_error": "In our tests on 61 crystals, our DFT code and VASP agreed within 0.05 eV on a centre and 1 point on a share nine times in ten, but another choice of orbitals often changes a share by 10 to 60% of itself, and typically moves a centre by 0.1 eV, or by 0.3 for an early metal's d and 0.7 for a metal's p."}, "notes": ["Our DFT code projects the states on free atoms' orbitals, made orthogonal by Löwdin's method, and our own script averages over energy, so counts and shares are approximate.", "A shell's centre is the mean energy of the middle 80% of its filled states, over all its element's atoms, and its marks are the means around their 10% and 90% points. Its count includes its share of the bonds, so a formally empty shell has one too.", "Energies are from the Fermi level, and states are counted down to −12 eV, or −17 for Ge 4s, Ge 4p, Sb 5s and Sb 5p. A shell may have gaps between its marks, so its centre is a mean and needn't be a level. Weight in a distant band can pull a mark far out, and the centre too.", "Densities of states are of both spins, and are converged to about 5%, except beside narrow peaks and in dips. Those at the Fermi level are averaged over about 0.1 eV, so beside a steep edge they take in its tail.", "The rest of the states lies in shells that aren't named, such as most elements' outer s, or in no orbital, as between the atoms. Most metals' empty p shells aren't projected on, so their neighbours' counts and shares take in part of that weight.", "These states are calculated without spin–orbit coupling, which would split Sb 5p.", "The remaining notes are on the crystal's structure and ground state.", "r²SCAN can give a metal moments that are too large, or that the real one lacks, and can choose the wrong order."], "caution": "The crystal's structure or ground state is in some doubt; see the notes after the results.", "structure": {"cell": {"a": 5.045, "c": 7.053}, "sites": [["Ni", "1a", 0, 0, 0], ["Ni", "1c", 0.5, 0.5, 0], ["Ni", "2e", 0, 0.5, 0.5], ["Ni", "2f", 0, 0.5, 0], ["Ni", "8r", 0.2459, 0.2459, 0.2387], ["Ge", "1b", 0, 0, 0.5], ["Sb", "1d", 0.5, 0.5, 0.5]], "relaxed_in": "r²SCAN", "starting_structure": "a calculated one from the Alexandria database"}, "values": {"filled_shells": {"Ni 3d": {"electrons_per_atom": 8.8, "centre_eV": -2.23, "lower_mark_eV": -4.2, "upper_mark_eV": -0.7}, "Ge 4s": {"electrons_per_atom": 1.5, "centre_eV": -9.79, "lower_mark_eV": -11.4, "upper_mark_eV": -4.0}, "Ge 4p": {"electrons_per_atom": 3.2, "centre_eV": -4.81, "lower_mark_eV": -7.3, "upper_mark_eV": -1.8}, "Sb 5s": {"electrons_per_atom": 1.6, "centre_eV": -11.22, "lower_mark_eV": -12.7, "upper_mark_eV": -4.5}, "Sb 5p": {"electrons_per_atom": 3.6, "centre_eV": -5.56, "lower_mark_eV": -7.7, "upper_mark_eV": -2.3}}, "states_at_the_fermi_level_per_eV_per_atom": 1.02, "mean_states_per_eV_per_atom_in_ranges_from_the_fermi_level": {"−1.5 to 0 eV": 1.76, "−0.3 to 0 eV": 0.88, "0 to 0.3 eV": 1.26, "0 to 1.5 eV": 0.58}, "shares_at_the_fermi_level_percent": {"Ni 3d": 90, "Ge 4p": 1, "Sb 5p": 1, "Ge 4s": 1, "Sb 5s": 1, "the rest": 6}, "states_at_the_fermi_level_per_eV_per_atom_of_its_element": {"Ni 3d": 1.05, "Ge 4s": 0.087, "Ge 4p": 0.22, "Sb 5s": 0.086, "Sb 5p": 0.22}}, "ground_state": {"method": "r²SCAN", "program": "our DFT code", "energy_above_hull_meV_per_atom": 53, "magnetic_order": "antiferromagnetic", "kind_of_order_is_decided_in_this_method": false}, "notes_on_the_results": {"notes": ["Within 1.5 eV of the Fermi level the density of states, per eV and atom and averaged over about 0.1 eV, is highest (3.00) at −1.20 eV. Within 1.5 eV of the Fermi level it is lowest (0.34) at +1.25 eV.", "The remaining notes are on the crystal's structure and ground state.", "The magnetic order is undecided, since the lowest states are too close to rank with confidence."]}, "run_times": {"this_property": ["Our DFT code, r²SCAN single point with density of states (32 atoms, 147 k-points, 845-point k-mesh for the density of states, spin-polarised): 3.9 min on 16 vCPUs (Intel Xeon)."]}}